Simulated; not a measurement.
{"formula": "NpH3CPO5", "space_group": "P-1", "property": "phonon spectrum", "method": {"name": "harmonic phonons by finite displacements in r²SCAN+rVV10", "program": "Our DFT code for the forces and phonopy 4.13 for the interpolation, with our own scripts for the force constants and sums", "known_error": "In our tests of r²SCAN, 11 of 136 crystals with a measured structure had an imaginary mode, and in 7 crystals whose lowest mode was at 20i to 73i cm⁻¹, VASP's lay within 9 cm⁻¹ of it."}, "notes": ["The LO–TO splitting is from Born charges and ε∞ found by perturbation theory in our DFT code with PBEsol+U, on the crystal as relaxed in PBEsol+U, with a U of 4 eV on Np, so the longitudinal modes and the highest frequency are less sure than the rest.", "The zone's boundary is listed only where a wave doubles the cell.", "A negative frequency is an imaginary one.", "Wavevectors q are in the reciprocal axes of the conventional cell.", "The vibrations are calculated without spin–orbit coupling, which can shift them with such heavy atoms.", "We haven't tested the vibrations of any compound of Np, Pu, Am or Cm against measurement.", "The remaining notes are on the crystal's structure and ground state.", "A partly filled 5f shell has several states in r²SCAN, and a calculation can end in one that is up to 0.1 eV per atom above the lowest, with another gap and another ranking of the magnetic orders.", "The ground state's moments on neptunium are the spins alone, without the orbital moments that spin–orbit coupling brings. The real moments on neptunium, and their order, may be quite different, or they may vanish.", "r²SCAN puts the filled 5f levels of neptunium too high and the empty ones too low, so the real gap may be much wider than r²SCAN's, as it was by 1.5 to 2 eV in our tests of three dioxides.", "With spin–orbit coupling a gap in r²SCAN+rVV10 is usually too narrow, so it needn't be nearer the real one than the gap without.", "r²SCAN+rVV10 can choose the wrong magnetic order, or give one to a crystal that really has none."], "caution": "Some of these results are doubtful; see the notes after them.", "structure": {"cell": {"a": 6.244, "b": 6.67, "c": 7.059, "alpha": 90.68, "beta": 100.65, "gamma": 97.5}, "sites": [["Np", "2i", 0.0222, 0.3541, 0.253], ["H", "2i", 0.4081, 0.0831, 0.6895], ["H", "2i", 0.4194, 0.1219, 0.9415], ["H", "2i", 0.4529, 0.3334, 0.7942], ["C", "2i", 0.3677, 0.1806, 0.7993], ["P", "2i", 0.0806, 0.1905, 0.7594], ["O", "2i", 0.014, 0.3168, 0.5809], ["O", "2i", 0.026, 0.32, 0.923], ["O", "2i", 0.0511, 0.0197, 0.2592], ["O", "2i", 0.2642, 0.7013, 0.7983], ["O", "2i", 0.308, 0.4112, 0.3048]], "relaxed_in": "r²SCAN+rVV10", "starting_structure": "a measured one from the Crystallography Open Database"}, "values": {"has_imaginary_modes": true, "most_imaginary_frequency_cm-1": -28, "most_imaginary_at": "q = (0, 1/2, 0)", "highest_frequency_cm-1": 3144, "optical_frequencies_at_gamma_cm-1": [-8, 60, 68, 80, 91, 120, 126, 131, 148, 153, 158, 183, 185, 190, 190, 192, 224, 241, 249, 265, 272, 282, 284, 286, 287, 298, 311, 336, 339, 437, 480, 505, 505, 550, 564, 791, 792, 873, 884, 884, 891, 898, 900, 960, 966, 967, 987, 1011, 1036, 1052, 1083, 1320, 1330, 1427, 1432, 1434, 1435, 3041, 3042, 3135, 3135, 3143, 3144], "frequencies_at_zone_boundary_cm-1": {"q = (0, 1/2, 0)": [-28, 34, 53, 53, 70, 77, 85, 103, 108, 110, 116, 153, 168, 178, 184, 187, 194, 195, 197, 219, 237, 274, 274, 279, 284, 286, 301, 305, 309, 310, 328, 333, 449, 467, 507, 509, 537, 574, 793, 794, 877, 879, 886, 889, 896, 900, 964, 969, 969, 984, 1020, 1021, 1059, 1184, 1321, 1329, 1426, 1430, 1432, 1438, 3042, 3042, 3134, 3135, 3142, 3144], "q = (1/2, 0, 0)": [-22, 19, 33, 47, 66, 79, 83, 93, 119, 127, 135, 146, 153, 161, 174, 176, 177, 192, 194, 219, 242, 249, 265, 272, 285, 286, 288, 288, 301, 310, 336, 340, 437, 479, 510, 517, 549, 561, 792, 795, 868, 882, 886, 889, 898, 900, 960, 981, 986, 989, 1038, 1040, 1052, 1086, 1320, 1335, 1428, 1431, 1435, 1435, 3041, 3043, 3135, 3135, 3142, 3144], "q = (0, 1/2, 1/2)": [8, 38, 64, 70, 90, 91, 95, 100, 123, 125, 143, 147, 150, 151, 177, 183, 193, 202, 208, 228, 260, 261, 282, 287, 293, 296, 301, 302, 306, 310, 331, 332, 456, 458, 507, 509, 546, 548, 792, 794, 875, 877, 886, 893, 896, 897, 966, 971, 986, 987, 1015, 1019, 1114, 1116, 1322, 1327, 1426, 1431, 1434, 1436, 3042, 3042, 3134, 3135, 3142, 3144], "q = (0, 0, 1/2)": [11, 39, 50, 53, 91, 93, 101, 106, 111, 113, 124, 126, 156, 162, 185, 188, 190, 198, 201, 227, 259, 262, 278, 279, 284, 285, 298, 298, 306, 306, 336, 341, 461, 463, 504, 507, 555, 556, 790, 792, 876, 876, 886, 893, 897, 900, 964, 970, 1012, 1015, 1019, 1026, 1078, 1078, 1322, 1328, 1427, 1432, 1433, 1435, 3041, 3042, 3134, 3135, 3142, 3144], "q = (1/2, 0, 1/2)": [13, 14, 56, 57, 91, 96, 104, 105, 110, 111, 132, 139, 156, 162, 175, 177, 191, 195, 203, 222, 258, 262, 279, 280, 286, 287, 296, 297, 299, 299, 339, 340, 458, 461, 512, 514, 552, 554, 793, 793, 864, 866, 887, 891, 900, 900, 983, 989, 1009, 1014, 1019, 1025, 1074, 1077, 1322, 1329, 1427, 1432, 1434, 1437, 3041, 3042, 3135, 3135, 3142, 3144], "q = (1/2, 1/2, 1/2)": [18, 30, 42, 48, 92, 93, 97, 103, 126, 127, 142, 143, 149, 151, 180, 190, 192, 206, 211, 222, 260, 260, 283, 288, 291, 295, 299, 302, 304, 305, 331, 332, 455, 458, 515, 516, 544, 547, 795, 796, 862, 864, 886, 890, 902, 902, 984, 985, 986, 993, 1014, 1020, 1109, 1111, 1322, 1328, 1426, 1432, 1433, 1437, 3042, 3042, 3134, 3135, 3142, 3144], "q = (1/2, 1/2, 0)": [25, 37, 38, 54, 74, 79, 85, 86, 105, 111, 118, 162, 166, 169, 184, 187, 192, 199, 201, 217, 237, 273, 273, 278, 286, 286, 299, 300, 301, 311, 330, 332, 449, 466, 512, 519, 538, 563, 792, 799, 866, 870, 884, 890, 900, 901, 964, 981, 984, 997, 1017, 1026, 1061, 1156, 1322, 1329, 1428, 1429, 1433, 1439, 3042, 3042, 3134, 3135, 3142, 3144]}, "dispersion_cm-1": {"(ζ, 0, 0)": {"ζ = 0": [-8, 0, 0, 0, 60, 68, 80, 91, 120, 127, 131, 148, 153, 158, 183, 185, 189, 191, 192, 224, 241, 249, 265, 272, 282, 284, 286, 287, 298, 311, 336, 339, 437, 480, 505, 514, 550, 564, 792, 794, 873, 884, 884, 891, 898, 901, 960, 967, 987, 988, 1035, 1036, 1052, 1085, 1320, 1337, 1427, 1432, 1434, 1435, 3041, 3043, 3135, 3135, 3143, 3144], "ζ = 1/4*": [-19, 12, 22, 30, 68, 72, 82, 91, 120, 127, 131, 147, 155, 157, 178, 182, 183, 192, 192, 221, 241, 249, 265, 272, 285, 285, 286, 288, 299, 311, 336, 340, 437, 479, 507, 516, 550, 562, 792, 795, 870, 883, 885, 890, 898, 900, 960, 974, 986, 989, 1036, 1038, 1052, 1085, 1320, 1336, 1428, 1431, 1434, 1435, 3041, 3043, 3135, 3135, 3143, 3144], "ζ = 1/2": [-22, 19, 33, 47, 66, 79, 83, 93, 119, 127, 135, 146, 153, 161, 174, 176, 177, 192, 194, 219, 242, 249, 265, 272, 285, 286, 288, 288, 301, 310, 336, 340, 437, 479, 510, 517, 549, 561, 792, 795, 868, 882, 886, 889, 898, 900, 960, 981, 986, 989, 1038, 1040, 1052, 1086, 1320, 1335, 1428, 1431, 1435, 1435, 3041, 3043, 3135, 3135, 3142, 3144]}, "(0, ζ, 0)": {"ζ = 0": [-8, 0, 0, 0, 60, 68, 80, 91, 120, 128, 131, 148, 153, 158, 183, 186, 189, 191, 192, 224, 241, 265, 267, 272, 284, 284, 287, 298, 311, 327, 336, 347, 437, 480, 505, 510, 550, 577, 792, 793, 875, 884, 884, 891, 898, 902, 959, 967, 967, 987, 1011, 1036, 1052, 1182, 1320, 1330, 1428, 1432, 1434, 1435, 3041, 3042, 3135, 3135, 3143, 3144], "ζ = 1/4*": [-21, 18, 33, 59, 68, 75, 84, 94, 103, 114, 124, 147, 165, 172, 183, 186, 191, 193, 194, 222, 238, 268, 272, 277, 284, 286, 291, 299, 311, 321, 332, 341, 442, 474, 505, 510, 544, 575, 792, 794, 876, 882, 885, 890, 897, 901, 961, 968, 968, 985, 1013, 1031, 1055, 1183, 1321, 1329, 1427, 1431, 1432, 1437, 3041, 3042, 3134, 3135, 3142, 3144], "ζ = 1/2": [-28, 34, 53, 53, 70, 77, 85, 103, 108, 110, 116, 153, 168, 178, 184, 187, 194, 195, 197, 219, 237, 274, 274, 279, 284, 286, 301, 305, 309, 310, 328, 333, 449, 467, 507, 509, 537, 574, 793, 794, 877, 879, 886, 889, 896, 900, 964, 969, 969, 984, 1020, 1021, 1059, 1184, 1321, 1329, 1426, 1430, 1432, 1438, 3042, 3042, 3134, 3135, 3142, 3144]}, "(0, 0, ζ)": {"ζ = 0": [0, 0, 0, 16, 60, 68, 80, 91, 120, 126, 131, 148, 153, 163, 183, 185, 189, 191, 203, 224, 249, 265, 272, 272, 283, 284, 287, 298, 309, 326, 336, 339, 442, 480, 505, 505, 550, 564, 791, 792, 873, 884, 884, 891, 898, 901, 966, 967, 987, 1011, 1036, 1052, 1054, 1083, 1320, 1330, 1427, 1432, 1434, 1435, 3041, 3042, 3135, 3135, 3143, 3144], "ζ = 1/4*": [8, 24, 31, 62, 69, 76, 83, 105, 115, 123, 127, 137, 151, 165, 185, 189, 190, 193, 202, 225, 252, 268, 272, 275, 283, 284, 291, 297, 306, 321, 336, 340, 448, 475, 504, 506, 552, 561, 791, 792, 873, 880, 886, 892, 897, 900, 965, 969, 996, 1013, 1029, 1038, 1068, 1082, 1321, 1329, 1427, 1432, 1434, 1435, 3041, 3042, 3135, 3135, 3143, 3144], "ζ = 1/2": [11, 39, 50, 53, 91, 93, 101, 106, 111, 113, 124, 126, 156, 162, 185, 188, 190, 198, 201, 227, 259, 262, 278, 279, 284, 285, 298, 298, 306, 306, 336, 341, 461, 463, 504, 507, 555, 556, 790, 792, 876, 876, 886, 893, 897, 900, 964, 970, 1012, 1015, 1019, 1026, 1078, 1078, 1322, 1328, 1427, 1432, 1433, 1435, 3041, 3042, 3134, 3135, 3142, 3144]}}, "density_of_states": {"bin_width_cm-1": 200, "percent_of_modes": [27, 21, 9, 3, 15, 7, 3, 6, 0, 0, 0, 0, 0, 0, 0, 9], "percent_imaginary": 0.9}, "mean_frequency_cm-1": null, "zero_point_energy_meV_per_atom": null, "vibrational_entropy_J_per_K_mol_atoms": null, "isochoric_heat_capacity_J_per_K_mol_atoms": null}, "ground_state": {"method": "r²SCAN+rVV10", "program": "our DFT code", "energy_above_hull_meV_per_atom": 210, "magnetic_order": "antiferromagnetic"}, "notes_on_the_results": {"notes": ["The force constants are from frozen waves at 8 distinct wavevectors, on a superlattice that is at least 12 Å across. One more wave was calculated, where the interpolation was imaginary.", "There are imaginary modes at 4 of the 9 wavevectors that were calculated. The lowest calculated mode is 28i cm⁻¹ at q = (0, 1/2, 0). It has 37% of its kinetic energy on O, 27% on C and 21% on Np. H moves furthest. So the crystal would distort at 0 K, unless zero-point motion prevents it. Heat can make such a structure stable, which harmonic phonons can't show.", "The optical frequencies at Γ are without the shift of the longitudinal modes, which takes none above the highest.", "The sums over the modes don't count as values, since they need every mode to be real. With every imaginary mode, which is 0.9% of all, taken as a real one of the same size, the sums over the zone give a mean frequency of 775 cm⁻¹, a zero-point energy of 144.2 meV per atom, and at 298 K an entropy of 17.4 and a heat capacity of 14.1 J/(K·mol of atoms). The lowest gap in the spectrum runs from 228 to 236 cm⁻¹.", "The forces are those of its calculated antiferromagnetic order at 0 K.", "The dispersion's lines are in the reciprocal axes of the conventional cell, and run from Γ up to the wave that doubles the primitive cell. A point with * is interpolated, which is least sure for the lowest branches, and can make a real mode imaginary. At ζ = 0 the longitudinal modes have their shift for that direction. Here the interpolation may well make the lowest modes too soft."]}, "run_times": {"this_property": ["Our DFT code, r²SCAN+rVV10 single point, 365 runs (spin-polarised): from 2.6 min (22 atoms, 96 k-points) to 12 min (66 atoms, 30 k-points) on 16 vCPUs, summing to 41 h.", "Our DFT code, PBEsol+U single point, 4 runs (22 atoms, spin-polarised): from 32 s (3×3×3 k-mesh, light settings) to 61 s (36 k-points) on 4 vCPUs, summing to 3.1 min.", "Our DFT code, PBEsol+U search for the lowest filling of the orbitals, 2 runs (22 atoms, spin-polarised, light settings): 21 s (8 k-points) and 56 s (12 k-points) on 4 vCPUs (AMD EPYC).", "Our DFT code, PBEsol+U relaxation, stopped by an error (22 atoms, 36 k-points, spin-polarised, 30 steps): 7.4 min on 16 vCPUs (AMD EPYC).", "Our DFT code, PBEsol+U relaxation, 2 runs (22 atoms, spin-polarised): 68 s (36 k-points, 4 steps) and 3.5 min (144 k-points, 2 steps) on 16 vCPUs (AMD EPYC).", "Our DFT code, PBEsol+U single point with band energies, 2 runs (22 atoms, 144 k-points, spin-polarised): 57 s (bands at 14 k-points) and 84 s (bands at 141 k-points) on 16 vCPUs (AMD EPYC).", "Our DFT code, PBEsol+U DFPT permittivity and Born charges with their ground state (22 atoms, 48 k-points, spin-polarised): 5.2 min on 16 vCPUs (AMD EPYC).", "phonopy, phonon spectrum and thermal properties from given force constants (22 atoms): 16 s on 4 vCPUs (Intel Xeon).", "phonopy, phonon density of states from given force constants (22 atoms): 6 s on 4 vCPUs (Intel Xeon).", "phonopy, phonon dispersion from given force constants (22 atoms): 2 s on 4 vCPUs (Intel Xeon).", "Together these used 656 vCPU-hours."]}}